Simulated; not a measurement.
{"formula": "Ba2HgO2Br2", "space_group": "C2/m", "property": "effective masses", "method": {"name": "r²SCAN+rVV10 without spin–orbit coupling or phonons, as the bare bands' conductivity masses, averaged over each edge's carriers at 300 K", "program": "The DFT code and BoltzTraP2 26.3.1", "known_error": "We have no test on bands as narrow as its holes', whose masses depend strongly on the functional, and whose real carriers often hop as small polarons, while in our tests the electrons' masses of 12 semiconductors were 8% off HSE06's."}, "notes": ["A carrier's mass is the harmonic mean over directions.", "The distance to the next band is the least at one k-point, among the states within 0.1 eV of the edge.", "Spin–orbit coupling on its heavy atoms can change the masses markedly.", "Coordinates of k are in the reciprocal axes of the conventional cell.", "The remaining notes are on the crystal's structure and ground state.", "The gap in r²SCAN+rVV10 is typically 20 to 30% too narrow, by our tests."], "caution": "Some of these results are doubtful; see the notes after them.", "values": {"electron_mass_mₑ": 0.57, "electron_masses_by_direction_mₑ": {"at 10° from the normal to the bc plane": 0.56, "at 10° from c": 0.57, "along b": 0.59}, "electron_density_of_states_mass_mₑ": 0.55, "effective_density_of_conduction_states_at_300_K_per_cm3": 1e+19, "conduction_bottom_at": "Γ", "distance_to_the_next_conduction_band_eV": 1.14, "hole_mass_mₑ": 5.1, "hole_masses_by_direction_mₑ": {"at 8° from a": 2.7, "along b": 6.5, "at 8° from the normal to the ab plane": 16}, "hole_density_of_states_mass_mₑ": 13, "effective_density_of_valence_states_at_300_K_per_cm3": 1.1e+21, "valence_top_at": "near k = (0.88, 0.29, −0.75)", "distance_to_the_next_valence_band_eV": 0.0}, "structure": {"cell": {"a": 12.104, "b": 4.258, "c": 8.308, "beta": 121.99}, "sites": [["Ba", "4i", 0.192, 0, 0.7567], ["Hg", "2a", 0, 0, 0], ["O", "4i", 0.1841, 0, 0.066], ["Br", "4i", 0.4248, 0, 0.6387]], "relaxed_in": "r²SCAN+rVV10", "starting_structure": "a calculated one, made by putting other elements into a structure from the Materials Project or the Crystallography Open Database and relaxing it with the learned potential PET-OMat"}, "ground_state": {"method": "r²SCAN+rVV10", "program": "dft", "energy_above_hull_meV_per_atom": 0, "magnetic_order": "none"}, "notes_on_the_results": {"notes": ["The valence band comes within 0.02 eV of its top at a point near k = (1, 0.3, 0) too.", "HSE06 puts the valence top at zone-boundary point k = (1, 0, 0), so the holes' masses may differ from these."]}, "run_times": {"this_property": ["r²SCAN+rVV10 single point with band energies, 2 runs (7 atoms, 60 k-points): 9 s (bands at 1 k-point) and 16 s (bands at 85 k-points) on 4 vCPUs (Intel Xeon).", "r²SCAN+rVV10 single point with band energies, 4 runs (7 atoms, 60 k-points): from 5 s (bands at 320 k-points) to 10 s (bands at 258 k-points) on 16 vCPUs (Intel Xeon), summing to 34 s.", "BoltzTraP2, band interpolation and Boltzmann transport (7 atoms, 4 bands, 603 irreducible k-points): 4 s on 4 vCPUs (AMD EPYC).", "Together these used 11 vCPU-minutes."]}}